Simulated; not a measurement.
{"formula": "Tl2Cu2TiTe4", "space_group": "C222", "property": "effective masses", "method": {"name": "r²SCAN+rVV10 without spin–orbit coupling or phonons, as the bare bands' conductivity masses, averaged over each edge's carriers at 300 K", "program": "The DFT code and BoltzTraP2 26.3.1", "known_error": "Without spin–orbit coupling, masses in compounds of Tl, Pb, Bi, Po or At can be far off, and in our tests on two lead chalcogenides were about four times the measured ones or more."}, "notes": ["A carrier's mass is the harmonic mean over directions.", "The distance to the next band is the least at one k-point, among the states within 0.1 eV of the edge.", "Spin–orbit coupling on its heavy atoms can change the masses markedly.", "Coordinates of k are in the reciprocal axes of the conventional cell.", "The remaining notes are on the crystal's structure and ground state.", "r²SCAN+rVV10 puts Cu's and Ag's filled d levels too high, so such a compound's gap is typically 0.6 to 1.1 eV too narrow, and can close.", "With spin–orbit coupling a gap in r²SCAN+rVV10 is usually too narrow, so it needn't be nearer the real one than the gap without."], "values": {"electron_mass_mₑ": 0.6, "electron_masses_by_direction_mₑ": {"along b": 0.43, "along a": 0.5, "along c": 1.4}, "electron_density_of_states_mass_mₑ": 1.2, "effective_density_of_conduction_states_at_300_K_per_cm3": 3.3e+19, "conduction_bottom_at": "near k = (0, 1, 0.29)", "distance_to_the_next_conduction_band_eV": 0.31, "hole_mass_mₑ": 0.87, "hole_masses_by_direction_mₑ": {"along b": 0.53, "along c": 1.2, "along a": 1.3}, "hole_density_of_states_mass_mₑ": 0.94, "effective_density_of_valence_states_at_300_K_per_cm3": 2.3e+19, "valence_top_at": "zone-boundary point k = (0, 0, 0.5)", "distance_to_the_next_valence_band_eV": 0.46}, "structure": {"cell": {"a": 5.956, "b": 14.275, "c": 5.955}, "sites": [["Tl", "4k", 0.25, 0.25, 0.2319], ["Cu", "2a", 0, 0, 0], ["Cu", "2c", 0.5, 0, 0.5], ["Ti", "2b", 0, 0.5, 0], ["Te", "8l", 0.2476, 0.1064, 0.747]], "relaxed_in": "r²SCAN+rVV10", "starting_structure": "a guess, made by putting other elements into another crystal's structure, and relaxing or resizing it with learned potentials"}, "ground_state": {"method": "r²SCAN+rVV10", "program": "dft", "energy_above_hull_meV_per_atom": 0, "magnetic_order": "none"}, "run_times": {"this_property": ["r²SCAN+rVV10 single point with band energies, 6 runs (9 atoms, 120 k-points): from 6 s (bands at 42 k-points) to 48 s (bands at 320 k-points) on 16 vCPUs, summing to 3.1 min.", "r²SCAN+rVV10 single point with band energies (9 atoms, 120 k-points, bands at 1 k-point): 19 s on 4 vCPUs (Intel Xeon).", "BoltzTraP2, band interpolation and Boltzmann transport (9 atoms, 5 bands, 719 irreducible k-points): 16 s on 4 vCPUs (Intel Xeon).", "Together these used 51 vCPU-minutes."]}}